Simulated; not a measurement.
{"formula": "TiRhCu", "space_group": "Pnma", "property": "plasma frequency and Fermi velocity", "method": {"name": "r²SCAN", "program": "The DFT code and BoltzTraP2 26.3.1", "known_error": "In our tests on 28 metals, its plasma frequencies missed the measured ones by 13% in the median and were mostly too high, most of all in the magnets Fe and FeSn, at 1.7 and 2.6 times the measured."}, "notes": ["BoltzTraP2 interpolated the bands from 1404 irreducible k-points. The sums over the Fermi surface are at 300 K, without spin–orbit coupling. The plasma frequency is Drude's, unscreened. All electrons are taken to have one mean free path λ, which isn't calculated. Correlations that make electrons heavier are left out."], "structure": {"cell": {"a": 5.169, "b": 4.077, "c": 7.837}, "sites": [["Ti", "4c", 0.1696, 0.25, 0.0936], ["Rh", "4c", 0.1761, 0.25, 0.4217], ["Cu", "4c", 0.0783, 0.25, 0.7533]], "relaxed_in": "r²SCAN", "starting_structure": "a calculated one from the Alexandria database"}, "values": {"plasma_frequency_eV": 3.11, "rms_fermi_velocity_1e5_m_per_s": 2.95, "resistivity_times_mean_free_path_1e-16_ohm_m2": 16.6, "lowest_plasma_frequency_eV": 2.87, "highest_plasma_frequency_eV": 3.25, "resistivity_times_mean_free_path_along_best_axis_1e-16_ohm_m2": 15.2, "resistivity_times_mean_free_path_along_worst_axis_1e-16_ohm_m2": 18.3}, "ground_state": {"method": "r²SCAN", "program": "dft", "energy_above_hull_meV_per_atom": 34, "magnetic_order": "none"}, "notes_on_the_results": {"notes": ["The plasma frequency is 3.25 eV along b, 3.20 along a and 2.87 along c, with a root mean square of 3.11. On their own k-mesh, these sums have 0.59 states per eV and atom at the Fermi level.", "The resistivity times λ is 15.2 × 10⁻¹⁶ Ω m² along b, 16.5 along a and 18.3 along c, with a harmonic mean of 16.6."]}, "run_times": {"this_property": ["r²SCAN single point with band energies, 8 runs (12 atoms, 280 k-points): from 7 s (bands at 92 k-points) to 26 s (bands at 320 k-points) on 16 vCPUs, summing to 2.3 min.", "BoltzTraP2, band interpolation and Boltzmann transport, 4 runs (12 atoms, 8 bands): from 3 s (92 irreducible k-points) to 11 s (1,404 irreducible k-points) on 4 vCPUs (Intel Xeon), summing to 21 s.", "Together these used 38 vCPU-minutes."]}}